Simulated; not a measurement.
{"formula": "FeAgZn6", "space_group": "P4/mmm", "property": "Bader charges", "method": {"name": "r²SCAN, with Bader's analysis of the density", "program": "our DFT code", "known_error": "In our tests on over 100 crystals, our DFT code's and VASP's mean charges of an element differed by 0.01 e in the median, and by about 0.3 e at most, in perchlorates, where our DFT code's match a calculation with all the electrons."}, "notes": ["Sites are numbered by element in the order of the structure's list, and are given only where an element's atoms differ by 0.05 e or more.", "A Bader charge is not an oxidation state: in a salt it's usually smaller, and in an alloy it also counts how the atoms share the space.", "Our own script averages the atoms' charges, and gives any maximum of the density on a bond between two like atoms of a non-metal or metalloid to those atoms.", "Electrons between the atoms, as in an electride, count as an atom's unless the density has a maximum there.", "The remaining notes are on the crystal's structure and ground state.", "r²SCAN puts the magnetic metals Cr, Fe and Co too low in energy beside many of their compounds, so one that has been made can seem unstable, most of all where that element is among its competing phases.", "r²SCAN can give a metal moments that are too large, or that the real one lacks, and can choose the wrong order."], "values": {"mean_charges_e": {"Fe": 0.1, "Ag": -0.35, "Zn": 0.04}, "charges_of_unlike_sites_e": {"Zn1": 0.0, "Zn2": 0.09, "Zn3": 0.04}, "mean_basin_volumes_Å3": {"Fe": 13.1, "Ag": 17.4, "Zn": 13.5}}, "structure": {"cell": {"a": 3.826, "c": 7.634}, "sites": [["Fe", "1a", 0, 0, 0], ["Ag", "1b", 0, 0, 0.5], ["Zn", "1c", 0.5, 0.5, 0], ["Zn", "1d", 0.5, 0.5, 0.5], ["Zn", "4i", 0, 0.5, 0.238]], "relaxed_in": "r²SCAN", "starting_structure": "a calculated one from the Alexandria database"}, "ground_state": {"method": "r²SCAN", "program": "our DFT code", "energy_above_hull_meV_per_atom": 36, "magnetic_order": "antiferromagnetic"}, "run_times": {"this_property": ["Our DFT code, r²SCAN single point with Bader charges (16 atoms, 392 k-points, spin-polarised): 32 s on 16 vCPUs (AMD EPYC)."]}}